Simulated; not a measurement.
{"formula": "Ag2SiS3", "space_group": "P2_1/c", "property": "band gap's change with temperature", "method": {"name": "the non-adiabatic theory of Allen, Heine and Cardona, with r²SCAN's electrons and harmonic phonons from displaced atoms in a supercell, and a learned potential's thermal expansion", "program": "VASP 6.6.1, with our DFT code for the Born charges, the electronic permittivity and the expansion's effect on the gap; UPET 0.3.1 for the learned potentials; phonopy 4.13.0 to test the phonons; and our own scripts for the force constants, the longest polar waves, Fröhlich's estimate and the expansion", "known_error": "In our tests on tetrahedral group IV, III–V and II–VI semiconductors, 12 slopes near 300 K were typically 12% off measurement, mostly too gentle, and 15 zero-point shifts 40% off (most against the values in Miglio et al., arXiv:2011.12765), mostly too large in size, but other crystals may err far more: in LiH the method missed nearly all of the gap's measured fall from 0 to 300 K."}, "notes": ["Each shift, and each change of the cell, is from the static crystal, whose atoms are at rest. A band edge's shift is positive upward in energy. The edges' wave vectors are the ground state's, and a real or warm crystal may order its valleys otherwise. Excitons, spin–orbit coupling and the phonons' anharmonicity are left out.", "The thermal expansion is by the quasi-harmonic approximation to first order, in the learned potential PET-OMAD, on a structure that the potential relaxed and DFT didn't. Its strains are put on the cell that is given, and DFT gives their effect on the gap.", "Such potentials' expansions are typically 10 to 20% off measurement, and sometimes far more, and they often err on which axis expands more.", "The phonons were calculated in one supercell, of 96 atoms and with one wave vector for its electrons, and interpolated to a mesh of 12×12×8, with a correction for longer polar waves.", "A broadening of the levels by 20 meV leaves the polar phonons' part of the slope unsure by about 20%, and usually too steep.", "The real gap of some compounds of Ag widens with warming. If this is such a crystal, even the slope's sign may be wrong. After our tests, and with our DFT code, this method gave PbTe +0.03 meV/K in all and −0.08 at a fixed lattice, against a measured +0.3 to +0.5 (quoted in arXiv:1809.02643).", "Fröhlich's binding, αħω, is what the field of the polar phonons alone would give a carrier at its band edge, and is only for comparison. Its mass is the square of the mean of √m over directions and over the edge's bands, a polar phonon's energy from the edge.", "A band edge's k is in the reciprocal vectors of the cell that is given.", "The gap at 300 K is the ground state's gap plus the shift, so it has that gap's error.", "The remaining notes are on the crystal's structure and ground state.", "r²SCAN puts Cu's and Ag's filled d levels too high, so such a compound's gap is typically 0.6 to 1.1 eV too narrow, and can close."], "caution": "Some of these results are doubtful; see the notes after them.", "structure": {"cell": {"a": 6.64, "b": 6.655, "c": 13.234, "beta": 118.14}, "sites": [["Ag", "4e", 0.0109, 0.1094, 0.3932], ["Ag", "4e", 0.2572, 0.5299, 0.7519], ["Si", "4e", 0.3441, 0.6547, 0.4992], ["S", "4e", 0.0582, 0.7493, 0.3481], ["S", "4e", 0.3483, 0.1704, 0.0204], ["S", "4e", 0.3896, 0.7024, 0.1494]], "relaxed_in": "r²SCAN", "starting_structure": "a calculated one from the Materials Project"}, "values": {"slope_at_300_K_meV_per_K": -0.58, "zero_point_shift_meV": -125, "shift_at_300_K_meV": -252, "change_from_0_to_300_K_meV": -127, "band_gap_at_300_K_in_r²SCAN_eV": 1.6, "by_vibrations_at_a_fixed_lattice": {"slope_at_300_K_meV_per_K": -0.51, "zero_point_shift_meV": -117, "shift_at_300_K_meV": -228}, "by_thermal_expansion": {"slope_at_300_K_meV_per_K": -0.07, "zero_point_shift_meV": -8, "shift_at_300_K_meV": -24}, "valence_edge_at_a_fixed_lattice": {"at": "the zone-boundary point k = (0.5, 0.5, −0.5)", "slope_at_300_K_meV_per_K": 0.26, "zero_point_shift_meV": 65, "shift_at_300_K_meV": 122}, "conduction_edge_at_a_fixed_lattice": {"at": "Γ", "slope_at_300_K_meV_per_K": -0.25, "zero_point_shift_meV": -51, "shift_at_300_K_meV": -107}, "frohlich_coupling": {"hole": 3.2, "electron": 1.2}, "frohlich_binding_meV": {"hole": 56, "electron": 22}, "frohlich_mass_m_e": {"hole": 1.9, "electron": 0.27}, "mean_electronic_permittivity": 5.8, "mean_static_permittivity": 10.4, "mean_polar_phonon_meV": 18, "mean_phonon_meV": 26, "rms_displacement_along_one_axis_pm": {"Si": {"0 K": 5.1, "300 K": 11.3}, "S": {"0 K": 5.7, "300 K": 13.2}, "Ag": {"0 K": 5.7, "300 K": 19.1}}, "volume_change_in_a_learned_potential_percent": {"0 K": 0.45, "300 K": 1.39}, "axes_change_at_300_K_in_a_learned_potential_percent": {"a": 0.89, "b": 0.81, "c": 0.33}}, "ground_state": {"method": "r²SCAN", "program": "our DFT code", "energy_above_hull_meV_per_atom": 3, "band_gap_eV": 1.85, "magnetic_order": "none"}, "notes_on_the_results": {"notes": ["A second learned potential, PET-MAD, gives its own expansion, likewise of a structure that it relaxed, which moves the gap by −8 meV at 0 K and −28 meV at 300 K, with a slope of −0.085 meV/K.", "Halving that mesh moves the shifts at 0 and 300 K by 18 and 3 meV, and the slope by 0.06 meV/K.", "Ag moves so far that anharmonicity, which is left out, probably matters at 300 K.", "In VASP's runs for the vibrations, the gap between the wave vectors of the ground state's edges is 1.83 eV before any shift.", "The remaining notes are on the crystal's structure and ground state.", "Learned potentials relaxed some other structures of this formula and put them higher, and DFT didn't calculate them, so one may still be lower."]}, "run_times": {"this_property": ["Our DFT code, r²SCAN single point (24 atoms, 36 k-points): 15 s on 4 vCPUs (AMD EPYC).", "Our DFT code, r²SCAN single point, 7 runs (24 atoms, 72 k-points): 11 to 16 s each on 16 vCPUs (AMD EPYC), summing to 91 s.", "Our DFT code, r²SCAN DFPT permittivity and Born charges with their ground state (24 atoms, 36 k-points, further k-points of its own for the field's response): 87 s on 16 vCPUs (AMD EPYC).", "The learned potential PET-OMAD, relaxation, and quasi-harmonic phonons in supercells (24-atom unit cell): 2.6 min on 16 vCPUs (AMD EPYC).", "Our DFT code, r²SCAN single point with band energies, 7 runs (24 atoms, 18 k-points, bands at 38 k-points): 10 to 13 s each on 16 vCPUs (AMD EPYC), summing to 82 s.", "The learned potential PET-MAD, relaxation, and quasi-harmonic phonons in supercells (24-atom unit cell): 3.8 min on 16 vCPUs (AMD EPYC)."]}}